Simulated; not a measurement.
{"formula": "CsRb2OCl", "space_group": "Amm2", "property": "Bader charges", "method": {"name": "r²SCAN+rVV10, with Bader's analysis of the density", "program": "our DFT code", "known_error": "In our tests on over 100 crystals, our DFT code's and VASP's mean charges of an element differed by 0.01 e in the median, and by about 0.3 e at most, in perchlorates, where our DFT code's match a calculation with all the electrons."}, "notes": ["A Bader charge is not an oxidation state: in a salt it's usually smaller, and in an alloy it also counts how the atoms share the space.", "Our own script averages the atoms' charges, and gives any maximum of the density on a bond between two like atoms of a non-metal or metalloid to those atoms."], "caution": "The crystal's structure or ground state is in some doubt; see the notes after the results.", "values": {"mean_charges_e": {"Cs": 0.76, "Rb": 0.8, "O": -1.5, "Cl": -0.86}, "mean_basin_volumes_Å3": {"Cs": 38.1, "Rb": 28.9, "O": 21.0, "Cl": 39.9}}, "structure": {"cell": {"a": 5.51, "b": 10.499, "c": 11.09}, "sites": [["Cs", "4d", 0, 0.1862, 0], ["Rb", "2a", 0, 0, 0.2919], ["Rb", "2a", 0, 0, 0.6577], ["Rb", "4e", 0.5, 0.2455, 0.2612], ["O", "4d", 0, 0.2369, 0.7526], ["Cl", "2b", 0.5, 0, 0.0688], ["Cl", "2b", 0.5, 0, 0.4803]], "relaxed_in": "r²SCAN+rVV10", "starting_structure": "a calculated one, made by putting other elements into a structure from the Materials Project or the Crystallography Open Database and relaxing it with the learned potential PET-OMat"}, "ground_state": {"method": "r²SCAN+rVV10", "program": "our DFT code", "energy_above_hull_meV_per_atom": 51, "magnetic_order": "none"}, "notes_on_the_results": {"notes": ["The basins leave out 2% of the cell, where the density is under 0.001 electrons per bohr³.", "The remaining notes are on the crystal's structure and ground state.", "At its size, the gap in r²SCAN+rVV10 is typically 20 to 40% too narrow, by our tests, and can be under half the real one."]}, "run_times": {"this_property": ["Our DFT code, r²SCAN+rVV10 single point with Bader charges (10 atoms, 128 k-points): 47 s on 4 vCPUs (Intel Xeon)."]}}